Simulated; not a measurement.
{"material": "amorphous Al₈₁Ta₇Hf₆La₆ oxide", "nominal_atomic_percent": {"Al": 31.15, "Hf": 2.31, "La": 2.31, "O": 61.54, "Ta": 2.69}, "how_its_cells_were_made": "The learned potential PET-MAD-S 1.6 cooled 6 melts of about 100 atoms (starting temperature 3000 to 3500 K) at 66 to 77 K/ps, with its pressure corrected to DFT's, to 45% of their starting temperature, and then to 300 K in a few ps. VASP, in r²SCAN+rVV10 without spin, then relaxed each glass's atoms and volume at 0 K. Springs kept the hot anions from pairing. So fast a quench leaves more disorder than a real glass has, and the composition may really crystallise or unmix.", "cell": "Number 1 of 6. One cell's values scatter about the glass's.", "atoms_in_the_cell": {"Al": 31, "Hf": 2, "La": 2, "O": 61, "Ta": 3}, "structure": {"method": "A learned potential's quench, last relaxed in r²SCAN+rVV10 by our DFT code.", "cubic_cell_side_angstrom": 10.375, "positions_angstrom": {"Al": [[9.03, 6.32, 3.3], [7.45, 3.34, 9.27], [5.36, 6.57, 6.01], [0.39, 1.7, 1.9], [9.18, 9.28, 7.73], [9.55, 3.73, 6.99], [3.65, 0.04, 9.19], [2.64, 3.29, 8.9], [9.64, 9.67, 1.44], [9.78, 4.42, 0.76], [3.66, 4.96, 3.75], [5.96, 6.09, 9.83], [7.89, 6.27, 7.9], [3.79, 5.34, 0.8], [10.24, 6.97, 1.1], [3.58, 2.5, 0.97], [6.83, 4.77, 1.7], [0.12, 7.43, 5.6], [2.29, 7.34, 3.26], [6.63, 0.88, 8.67], [0.18, 10.01, 4.63], [2.53, 2.38, 3.71], [5.2, 2.19, 3.53], [0.32, 6.32, 8.43], [5.72, 8.76, 8.04], [1.16, 0.93, 7.34], [4.99, 2.41, 6.78], [1.65, 8.45, 0.14], [10.19, 1.82, 9.47], [9.57, 2.38, 4.27], [3.22, 6.89, 8.42]], "Hf": [[6.93, 4.45, 4.81], [7.32, 1.65, 1.76]], "La": [[7.14, 10.07, 5.28], [3.38, 9.55, 5.87]], "O": [[5.62, 2.93, 5.18], [6.78, 6.66, 1.0], [3.57, 1.8, 9.67], [2.42, 6.04, 4.57], [2.97, 3.68, 4.9], [5.25, 9.16, 1.56], [9.64, 8.98, 5.99], [7.47, 9.91, 7.78], [8.64, 3.44, 5.42], [1.15, 6.61, 6.75], [2.55, 0.08, 7.86], [6.47, 3.32, 2.8], [1.2, 2.32, 8.45], [1.51, 7.48, 1.65], [7.54, 5.46, 3.17], [0.75, 3.75, 6.23], [1.38, 0.56, 5.61], [4.94, 1.41, 1.6], [10.14, 5.83, 10.11], [6.33, 2.49, 7.97], [0.81, 2.55, 3.54], [0.32, 3.0, 0.53], [9.0, 2.22, 2.59], [9.37, 5.29, 7.64], [5.4, 10.15, 9.19], [6.79, 8.22, 3.74], [3.81, 3.37, 2.73], [1.69, 7.45, 9.11], [9.39, 6.35, 4.92], [10.27, 8.58, 0.21], [6.54, 7.34, 8.66], [10.03, 0.75, 0.5], [3.89, 6.15, 6.91], [10.06, 5.46, 2.17], [5.08, 0.65, 6.5], [9.0, 7.78, 2.22], [0.19, 10.31, 2.82], [9.21, 7.59, 8.18], [1.99, 5.0, 8.33], [3.58, 3.35, 7.33], [3.76, 1.03, 3.91], [6.93, 5.79, 6.36], [2.9, 9.67, 0.38], [4.18, 6.4, 9.83], [2.88, 3.97, 0.22], [3.35, 8.85, 3.31], [5.63, 8.3, 6.23], [5.42, 4.64, 0.67], [7.03, 5.0, 8.92], [9.0, 2.83, 8.48], [1.11, 8.33, 4.42], [3.5, 6.07, 2.35], [2.33, 1.44, 1.85], [3.94, 8.5, 8.18], [7.26, 1.69, 10.11], [7.87, 9.96, 1.51], [9.2, 0.83, 4.94], [5.15, 5.56, 4.55], [8.04, 3.94, 0.67], [6.47, 0.88, 3.47], [10.11, 0.31, 8.19]], "Ta": [[2.26, 4.87, 6.33], [3.75, 10.24, 2.12], [6.89, 8.33, 1.96]]}}, "density": {"method": "The volume that VASP's r²SCAN+rVV10 gave after the learned potential's quench.", "known_error": "It was 4% from the measured density (root mean square) in 45 oxide glasses and dense films.", "g_per_cm3": 4.45}, "thermal_conductivity": {"method": "Calculated by the harmonic theory of Allen and Feldman, in r²SCAN+rVV10 without spin, by our plane-wave PAW DFT code. That relaxed the cell's atoms again at its volume, to 0.003 eV/Å, and found its force constants by perturbation theory, at 500 eV and Γ. They were interpolated to 4×4×4 wavevectors, with the long-ranged forces of the Born charges. A mode's diffusivity sums its couplings to the others by the heat flux, and we gave that sum's delta function a Gaussian's standard deviation of 1.5 meV, which is four spacings of the lower half of the modes. The modes have Bose–Einstein statistics, and the structure is frozen at every temperature. Anharmonicity, the long free paths of sound waves, any electrons' heat and a film's interfaces are left out.", "known_error": "It usually reads low, and it failed its check on films. For about 55 bulk oxide glasses at room temperature, it gave a median 0.8 of the measured value, and 0.65 to 1.1 for eight in ten. About a quarter of those were measured as diffusivities, which we multiplied by our own heat capacities. For 19 oxide and nitride films the median was 0.8 too, but that range was 0.5 to 1.6, and it predicted the changes between one laboratory's films no better than assuming none. In–Zn and In–Ga–Zn oxides read 0.45 to 0.75, and no oxide of Hf or Zr could be checked. Other temperatures are nearly unchecked, and the cold values can be much lower still, as Si₃N₄'s was at 100 K.", "at_300_k_w_per_m_k": 1.16, "along_x_y_and_z_at_300_k_w_per_m_k": [1.08, 1.22, 1.18], "by_temperature_w_per_m_k": {"100 K": 0.432, "150 K": 0.688, "200 K": 0.893, "250 K": 1.05, "300 K": 1.16, "400 K": 1.31, "500 K": 1.39, "600 K": 1.45}}, "dielectric_response": {"method": "Perturbation theory in r²SCAN+rVV10 by our DFT code, on a shifted 2×2×2 mesh, with the ions' part from the harmonic modes at Γ. One soft mode can dominate that part in a cell.", "known_error": "These weren't themselves checked against measurements. In 356 oxide cells both constants were a median 2% above those of a method in VASP, whose static constant erred by about 25% against measured oxides. That one was 1.6 to 1.8 times too high for five of nine films with much La or Zr, and only 0.4 to 0.6 of the four highest measured constants, those of Nb₂O₅, SrTa₂O₆, LaLuO₃ and a bismuth borate.", "electronic_dielectric_constant": 3.18, "static_dielectric_constant": 10.7, "mean_born_charges_e": {"Al": 2.83, "Hf": 4.66, "La": 3.92, "O": -1.98, "Ta": 5.23}}, "run_times": ["r²SCAN+rVV10 relaxation, perturbation theory with a field and Allen–Feldman sums in our DFT code (99 atoms): 348 s on 16 vCPUs (AMD EPYC)."]}